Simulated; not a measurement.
{"formula": "Mg2InIrO6", "space_group": "R3", "property": "orbital make-up of the electronic states", "method": {"name": "r²SCAN, with Löwdin's projections of the states", "program": "our DFT code", "known_error": "In our tests on 61 crystals, our DFT code and VASP agreed within 0.05 eV on a centre and 1 point on a share nine times in ten, but another choice of orbitals often changes a share by 10 to 60% of itself, and typically moves a centre by 0.1 eV, or by 0.3 for an early metal's d and 0.7 for a metal's p."}, "notes": ["Our DFT code projects the states on free atoms' orbitals, made orthogonal by Löwdin's method, and our own script averages over energy, so counts and shares are approximate.", "A shell's centre is the mean energy of the middle 80% of its filled states, over all its element's atoms, and its marks are the means around their 10% and 90% points. Its count includes its share of the bonds, so a formally empty shell has one too.", "What a shell has below the lowest energy that is counted, as in the 2s bands of N, O and F, is left out, so its count can be short.", "Energies are from the valence-band top, and states are counted down to −12 eV, or −17 for In 5s. A shell may have gaps between its marks, so its centre is a mean and needn't be a level. Weight in a distant band can pull a mark far out, and the centre too.", "The shares of the highest filled and the lowest empty state are means over any states that are degenerate with them. Those within 0.3 eV can differ, since a flatter band nearby can outweigh that state.", "The rest of the states lies in shells that aren't named, such as most elements' outer s, or in no orbital, as between the atoms. Most metals' empty p shells aren't projected on, so their neighbours' counts and shares take in part of that weight.", "These states are calculated without spin–orbit coupling, which would split In 5p and Ir 5d.", "The remaining notes are on the crystal's structure and ground state.", "The magnetic orders were compared without spin–orbit coupling, which is strong on Ir, and can change which is lowest.", "r²SCAN can choose the wrong magnetic order, or give one to a crystal that really has none."], "caution": "The crystal's structure or ground state is in some doubt; see the notes after the results.", "structure": {"cell": {"a": 5.22, "c": 14.03}, "sites": [["Mg", "3a", 0, 0, 0], ["Mg", "3a", 0, 0, 0.4927], ["In", "3a", 0, 0, 0.209], ["Ir", "3a", 0, 0, 0.6963], ["O", "9b", 0.0121, 0.7154, 0.6049], ["O", "9b", 0.0256, 0.3394, 0.7658]], "relaxed_in": "r²SCAN", "starting_structure": "a calculated one from the Alexandria database"}, "values": {"filled_shells": {"In 5s": {"electrons_per_atom": 0.6, "centre_eV": -6.19, "lower_mark_eV": -7.7, "upper_mark_eV": -2.2}, "In 5p": {"electrons_per_atom": 0.7, "centre_eV": -4.81, "lower_mark_eV": -6.9, "upper_mark_eV": -2.1}, "Ir 5d": {"electrons_per_atom": 6.3, "centre_eV": -4.32, "lower_mark_eV": -7.0, "upper_mark_eV": -0.4}, "O 2p": {"electrons_per_atom": 5.1, "centre_eV": -3.63, "lower_mark_eV": -6.5, "upper_mark_eV": -1.6}}, "shares_within_0.3_eV_of_the_valence_band_top_percent": {"Ir 5d": 52, "O 2p": 42, "In 5s": 1, "In 5p": 1, "the rest": 3}, "shares_within_0.3_eV_of_the_conduction_band_bottom_percent": {"Ir 5d": 57, "O 2p": 38, "In 5p": 1, "In 5s": 1, "the rest": 3}, "shares_of_the_highest_filled_state_percent": {"Ir 5d": 50, "O 2p": 45, "In 5s": 1, "In 5p": 1, "the rest": 3}, "shares_of_the_lowest_empty_state_percent": {"Ir 5d": 59, "O 2p": 33, "In 5p": 2, "In 5s": 1, "the rest": 4}}, "ground_state": {"method": "r²SCAN", "program": "our DFT code", "energy_above_hull_meV_per_atom": 74, "magnetic_order": "antiferromagnetic"}, "notes_on_the_results": {"notes": ["The remaining notes are on the crystal's structure and ground state.", "In its magnetic order, a distortion strains the crystal by up to 0.8% and shifts atoms by up to 0.05 Å, which is averaged out in the structure that is given.", "Without a U, the gap in r²SCAN of a compound with moments on an open d shell can be several times too narrow.", "By the formula's charges, its Ir has four 5d electrons, and in an octahedron spin–orbit coupling usually leaves such an ion with no moment (J = 0). So the real crystal may well have no moments on Ir, and no order of them. In our tests K₂OsBr₆ and Ba₂YIrO₆ kept their moments even with the coupling, though both are really non-magnetic (Warzanowski et al., doi:10.1103/PhysRevB.108.125120, 2023; and Hammerath et al., arXiv:1707.06027, 2017)."]}, "run_times": {"this_property": ["Our DFT code, r²SCAN single point with density of states (20 atoms, 168 k-points, 1,008-point k-mesh for the density of states, spin-polarised): 2.6 min on 16 vCPUs (AMD EPYC)."]}}